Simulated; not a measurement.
{"formula": "SnGe2Br6", "space_group": "P-3m1", "property": "refractive index and optical absorption", "method": {"name": "r²SCAN+rVV10 by independent particles, moved to HSE06's gap, without excitons, local fields, phonons or spin–orbit coupling", "program": "dft", "known_error": "In our tests on 54 crystals with direct gaps over 1.2 eV, it missed the refractive index measured below the gap by 3% on average, while Abbe numbers were about a quarter too high, and absorption near the edge was often only half the measured."}, "notes": ["Local fields would lower the index and the absorption most for light polarised perpendicular to its layers. In our tests on four layered semiconductors, that index less the one within the layers was 0.2 to 0.6 too high, so a large birefringence may be half the real one, and a small one many times too small or of the wrong sign.", "The onsets share the error of HSE06's gap. In our tests on 31 oxides and halides of Zn, Cd, Ga, In, Ge, Sn or Sb, HSE06's gap was nearly always narrower than the measured one, by 0.55 eV on average.", "The remaining notes are on the crystal's structure and ground state.", "The gap of a halide in r²SCAN+rVV10 is typically 25 to 35% too narrow, by our tests."], "caution": "Some of these results are doubtful; see the notes after them.", "values": {"refractive_index_at_long_wavelengths": 2.39, "electronic_permittivity": 5.71, "refractive_index_at_589_nm": 2.55, "refractive_index_at_589_nm_by_polarisation": {"across c": 2.58, "along c": 2.49}, "birefringence_at_long_wavelengths": 0.075, "birefringence_at_589_nm": 0.088, "abbe_number": null, "onset_of_direct_absorption_at_1_per_μm_eV": 3.19, "onset_above_band_gap_eV": 0.59, "onset_of_direct_absorption_at_10_per_μm_eV": 3.69, "direct_absorption_at_589_nm_per_μm": 0, "efficiency_of_an_ideal_solar_cell_0.5_μm_thick_by_direct_absorption_percent": 5.5}, "structure": {"cell": {"a": 4.076, "c": 19.178}, "sites": [["Sn", "1a", 0, 0, 0], ["Ge", "2d", "1/3", "2/3", 0.3374], ["Br", "2c", 0, 0, 0.2556], ["Br", "2d", "1/3", "2/3", 0.0942], ["Br", "2d", "1/3", "2/3", 0.5808]], "relaxed_in": "r²SCAN+rVV10", "starting_structure": "a calculated one from the Open Quantum Materials Database"}, "ground_state": {"method": "r²SCAN+rVV10", "program": "dft", "energy_above_hull_meV_per_atom": 38, "magnetic_order": "none"}, "notes_on_the_results": {"notes": ["Every transition is moved up by 0.50 eV, which makes the least direct gap 2.62 eV, as in HSE06. The band gap in HSE06 is 2.59 eV, and without phonons nothing is absorbed between the two.", "The transition across r²SCAN+rVV10's least direct gap, at A, is weak: its Kane energy 2|p|²/m is 0.46 eV, as a mean over polarisations (0.00 across c and 1.4 along c). The first transition at that point whose mean Kane energy is 1 eV or more lies 1.22 eV higher.", "Direct absorption that is under 1 per μm, but can still matter in a thick piece, begins at the least direct gap of 2.62 eV.", "Some polarisation reaches 1 per μm at 2.65 eV, and at 3.30 eV all of them do, a spread of 0.65 eV. By axis, it is first reached at 3.30 eV across c and 2.65 eV along c. In between, the strongest absorption falls back to 1.4 per μm, at 3.12 eV.", "Up to 10 eV, the mean ε₂, smoothed by 0.1 eV, has a peak of 12 at 5.2 eV.", "The mean index rises by 0.1424 from 656 to 486 nm, for an Abbe number of 10.9, which doesn't count, since the crystal absorbs at or near those wavelengths.", "Sunlight (AM1.5G) offers 5.1 mA/cm² above the band gap of 2.59 eV, of which a film 500 nm thick on a mirror, with no reflection at its front, absorbs 2.6. With only the radiative loss of a perfect absorber with that gap, a film's efficiency would be 5.5%.", "Spin–orbit coupling, which is left out, narrows the least direct gap by 0.05 eV, and may move the onsets by as much."]}, "run_times": {"this_property": ["HSE06 single point with band energies (9 atoms, 36 k-points, bands at 3 k-points): 22 s on 16 vCPUs (Intel Xeon).", "r²SCAN+rVV10 single point with independent-particle optics (9 atoms, 98 k-points, 91 bands, k·p interpolation between the k-points): 33 s on 4 vCPUs (Intel Xeon).", "r²SCAN+rVV10 single point with independent-particle optics (9 atoms, 98 k-points, 1 k-point for the optics, 18 empty bands): 27 s on 4 vCPUs (Intel Xeon).", "Together these used 9.9 vCPU-minutes."]}}